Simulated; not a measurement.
{"formula": "Pd3Pt2Au", "space_group": "P4/mmm", "property": "magnetic ordering temperature, exchange couplings and magnons", "method": {"name": "r²SCAN linear response, with a classical Monte Carlo", "program": "The DFT code and UppASD 6.0.2"}, "notes": ["The spins are turned slightly, with all the electrons free to relax, and the energy is mapped on E = −Σ J e·e over pairs of unit vectors, so a positive J favours parallel spins.", "The Curie–Weiss temperature is much rougher than an ordering temperature, and can have the wrong sign where couplings compete.", "A coupling's neighbours are the number of such pairs that an atom of its first site has, on average.", "An element's sites are numbered as they come in the structure.", "The values leave out spin–orbit coupling."], "caution": "Some of these results are doubtful; see the notes after them.", "structure": {"cell": {"a": 2.793, "c": 11.875}, "sites": [["Pd", "1a", 0, 0, 0], ["Pd", "2g", 0, 0, 0.3269], ["Pt", "2h", 0.5, 0.5, 0.1629], ["Au", "1d", 0.5, 0.5, 0.5]], "relaxed_in": "r²SCAN", "starting_structure": "a calculated one from the Alexandria database"}, "values": {"curie_temperature_K": 192, "mean_field_temperature_K": 266, "curie_weiss_temperature_K": 259, "model_keeps_the_order": true, "magnon_bandwidth_meV": 536, "mean_spins_with_what_they_induce_μB": {"Pd1": 0.4, "Pt": 0.52}, "chief_couplings": [{"pair": "Pd1–Pt", "distance_Å": 2.76, "neighbours": 8, "J_meV": 8.7}, {"pair": "Pd1–Pt", "distance_Å": 4.82, "neighbours": 16, "J_meV": 0.6}, {"pair": "Pd1–Pt", "distance_Å": 12.23, "neighbours": 16, "J_meV": 0.04}, {"pair": "Pd1–Pd1", "distance_Å": 2.79, "neighbours": 4, "J_meV": -1.8}, {"pair": "Pd1–Pd1", "distance_Å": 3.95, "neighbours": 4, "J_meV": -0.7}, {"pair": "Pd1–Pd1", "distance_Å": 5.59, "neighbours": 4, "J_meV": 0.9}, {"pair": "Pt–Pt", "distance_Å": 2.79, "neighbours": 4, "J_meV": 6.1}, {"pair": "Pt–Pt", "distance_Å": 3.87, "neighbours": 1, "J_meV": 2.1}, {"pair": "Pt–Pt", "distance_Å": 3.95, "neighbours": 4, "J_meV": 0.28}, {"pair": "Pt–Pt", "distance_Å": 5.53, "neighbours": 4, "J_meV": 1.1}]}, "ground_state": {"method": "r²SCAN", "program": "dft", "energy_above_hull_meV_per_atom": 18, "magnetic_order": "ferromagnetic", "kind_of_order_is_decided_in_this_method": false}, "notes_on_the_results": {"notes": ["In this calculation it is a metal. The moment on Pd2 (0.20 μB) counts as induced, and not as a spin. Induced moments are by Hirshfeld's partitioning.", "All of one atom's couplings add up to: Pd1 +70.4, Pt +68.0 meV. The model fades them out between 12 and 24 Å, and each sum is of the faded ones, though the chief couplings are given whole.", "In the model this order is stable against every small turn, so no spiral, canting or other order lies lower.", "Moments this small change their size as they turn, which the model leaves out, so the temperatures may be wrong by a factor of two or more.", "The magnons are from linear spin-wave theory without anisotropy, and the stiffness D of ħω = Dq² is 431 meV Å². That is an exchange stiffness A of 2.7 pJ/m. But the long waves depend too much on distant couplings for that to be given as a value. The higher magnons would be broadened by the electrons' spin flips. The model holds these small moments at a fixed size, so its magnons may be far off.", "The response is on a k-mesh of 972 points, with a smearing of 0.1 eV.", "A metal's distant couplings converge slowly. In our test on 142 metals of up to 16 atoms, by the force theorem, a k-mesh 1.5 times as fine, with the couplings faded out by 36 Å, changed the mean-field temperature by a median 1%. It changed those stiffnesses and magnon speeds that we would give as values by a median 3%, and one in ten by over 14%, and it reversed the order's stability against small turns in 9 of the metals.", "The remaining notes are on the crystal's structure and ground state.", "The magnetic order is undecided, since the lowest states are too close to rank with confidence. DFT often gives a metal weak moments that the real one lacks, so this one's may not be real.", "The moments vanish in a run with spin–orbit coupling, so the magnetic order that is given may exist only without it."]}, "run_times": {"this_property": ["r²SCAN single point (6 atoms, 196 k-points, spin-polarised, light settings): 9 s on 4 vCPUs (AMD EPYC).", "r²SCAN single point with exchange couplings (6 atoms, 972 k-points, spin-polarised): 11 min on 8 vCPUs (Intel Xeon).", "UppASD, classical Heisenberg Monte Carlo temperature scan with the model's ground state and spin waves (3 spins and 2,782 couplings per cell, supercells of some thousands of spins): 8.1 min on 4 vCPUs (AMD EPYC).", "Together these used 2.0 vCPU-hours."]}}